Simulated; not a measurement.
{"material": "GeSe on phosphorene", "family": "stacked monolayers of unlike semiconductors", "design": {"first": "phosphorene", "second": "GeSe"}, "what": "The band offsets of one monolayer on another. The barrier for an electron is the second sheet's conduction edge less the first's, and for a hole the first's valence edge less the second's. Where a sheet's two faces are of different elements, the one named last faces the other sheet. A polar sheet's free structure may be given either way up. No sheet's stability was tested. Structures are Cartesian, in Å.", "method": "Each free sheet is relaxed in r²SCAN+rVV10 within its structure type, after a rough relaxation in PBEsol. Its band edges against the vacuum are HSE06's, with r²SCAN's shift by spin–orbit coupling. A slightly strained common cell, relaxed in r²SCAN+rVV10, adds the dipole that joining makes. It stands for a twisted or incommensurate stack, on which the spacing and binding depend. The sheets' mixing of states and screening of each other are left out, as are excitons, and an alloy is one ordered cell. All is in VASP, without spin polarisation.", "check_against_measurements": {"summary": "No barrier for electrons was scored against a measurement in this family. Five between dichalcogenides of Mo, W or Pt were missed by 0.07 eV on average (Baranowski 2017, Li 2021, Catanzaro 2023, Zhao 2024, Zhang 2025). The one that was found for another sheet, from MoS₂ into BN, is converted from two measurements for holes that disagree (Xing 2020, Huberich 2026), and the calculation is 1.3 eV under their mean. The barrier for holes failed its check, mostly through doubtful measurements that it missed by up to 2.8 eV, as from WSe₂ into SnS₂ (Zribi 2019). It was 0.4 to 0.5 eV too small into BN from three dichalcogenides (Ulstrup 2019, Sushko 2020, Magorrian 2022), and 0.4 too large from MoSe₂ into PbI₂ (Xiao 2020). From WS₂ into GaS it is 0.97 eV, against 0.58 for stoichiometric GaS and 0.92 for a sulphur-poor film (Lu 2021). The least change below is a guess from those misses. No binding energy was checked.", "properties": {"barrier for electrons": {"bar": "unchecked", "least_change_taken_as_resolved": "0.6 eV"}}, "failed": {"barrier for holes": "an error in a change of 1.12 eV, against a bar of 0.35 and 1.07 for predicting no change, mostly through three doubtful measurements among nine"}}, "caution": "Some of these results are doubtful; see the notes after them.", "first": {"name": "phosphorene", "formula": "P", "structure_type": "puckered, like black phosphorus", "edges_against_the_facing_vacuum_eV": {"r2SCAN": {"valence": -5.189, "conduction": -4.121}, "HSE06": {"valence": -5.442, "conduction": -3.887}, "HSE06_with_spin_orbit_shift": {"valence": -5.441, "conduction": -3.887}}, "edges_in_this_cell's_zone": ["0.09 Å⁻¹ from Γ", "Γ"], "gap_eV": 1.554, "least_direct_gap_eV": 1.555, "vacuum_rise_from_far_to_facing_side_eV": 0.0, "before_relaxing": {"symbols": ["P", "P", "P", "P"], "cell": [[3.2956, 0.0, 0.0], [0.0, 4.5368, 0.0], [0.0, 0.0, 16.0972]], "positions": [[0.0, 0.362944, 9.0972], [1.6478, 1.905456, 9.0972], [1.6478, 2.631344, 7.0], [0.0, -0.362944, 7.0]]}, "relaxed": {"symbols": ["P", "P", "P", "P"], "cell": [[3.280529, 0.0, 0.0], [0.0, 4.582374, 0.0], [0.0, 0.0, 16.082284]], "positions": [[0.0, 0.414175, 9.082284], [1.640265, 1.877012, 9.082284], [1.640265, 2.705361, 7.0], [0.0, 4.168199, 7.0]]}}, "second": {"name": "GeSe", "formula": "GeSe", "structure_type": "puckered, like black phosphorus", "edges_against_the_facing_vacuum_eV": {"r2SCAN": {"valence": -4.908, "conduction": -3.314}, "HSE06": {"valence": -5.065, "conduction": -3.193}, "HSE06_with_spin_orbit_shift": {"valence": -5.048, "conduction": -3.229}}, "edges_in_this_cell's_zone": ["0.55 Å⁻¹ from Γ", "0.65 Å⁻¹ from Γ"], "gap_eV": 1.819, "least_direct_gap_eV": 2.076, "vacuum_rise_from_far_to_facing_side_eV": -0.0, "before_relaxing": {"symbols": ["Ge", "Se", "Ge", "Se"], "cell": [[3.96, 0.0, 0.0], [0.0, 4.368, 0.0], [0.0, 0.0, 16.544]], "positions": [[0.0, 0.17472, 9.544], [1.98, 2.00928, 9.544], [1.98, 2.35872, 7.0], [0.0, -0.17472, 7.0]]}, "relaxed": {"symbols": ["Ge", "Se", "Ge", "Se"], "cell": [[3.786147, 0.0, 0.0], [0.0, 4.580577, 0.0], [0.0, 0.0, 16.58345]], "positions": [[0.0, 0.279277, 9.58345], [1.893074, 2.011011, 9.462981], [1.893074, 2.569566, 7.0], [0.0, 4.3013, 7.120468]]}}, "alignment": "type II, with electrons in phosphorene and holes in GeSe, 1.21 eV apart", "barriers_from_first_into_second_eV": {"electron": 0.612, "hole": -0.347}, "stack": {"principal_strains": [[0.016, 0.0032], [-0.0031, -0.0153]], "spacing_A": 3.336, "rigid_binding_meV_per_A2": 20.95, "rise_of_second_sheet_by_the_dipole_eV": -0.047, "before_relaxing": {"symbols": ["P", "P", "P", "P", "P", "P", "P", "P", "P", "P", "P", "P", "P", "P", "P", "P", "P", "P", "P", "P", "P", "P", "P", "P", "P", "P", "P", "P", "P", "P", "P", "P", "P", "P", "P", "P", "P", "P", "P", "P", "Ge", "Se", "Ge", "Se", "Ge", "Se", "Ge", "Se", "Ge", "Se", "Ge", "Se", "Ge", "Se", "Ge", "Se", "Ge", "Se", "Ge", "Se", "Ge", "Se", "Ge", "Se", "Ge", "Se", "Ge", "Se", "Ge", "Se", "Ge", "Se", "Ge", "Se", "Ge", "Se"], "cell": [[11.314908, 0.0, 0.0], [3.849054, 13.541191, 0.0], [0.0, 0.0, 22.436734]], "positions": [[13.602158, 10.588171, 9.082284], [2.53568, 8.369497, 9.082284], [3.214674, 7.879933, 7.0], [5.364407, 8.369497, 7.0], [7.944704, 10.588171, 9.082284], [8.193134, 8.369497, 9.082284], [8.872128, 7.879933, 7.0], [11.021861, 8.369497, 7.0], [11.700856, 7.879932, 9.082284], [11.949286, 5.661259, 9.082284], [12.62828, 5.171694, 7.0], [3.463106, 5.661259, 7.0], [6.043402, 7.879932, 9.082284], [6.291832, 5.661259, 9.082284], [6.970827, 5.171694, 7.0], [9.12056, 5.661259, 7.0], [9.799555, 5.171694, 9.082284], [10.047985, 2.95302, 9.082284], [10.726979, 2.463456, 7.0], [1.561804, 2.953021, 7.0], [4.142101, 5.171694, 9.082284], [4.390531, 2.95302, 9.082284], [5.069525, 2.463456, 7.0], [7.219258, 2.953021, 7.0], [7.898253, 2.463456, 9.082284], [8.146683, 0.244782, 9.082284], [12.674731, 13.296409, 7.0], [10.97541, 0.244782, 7.0], [2.240799, 2.463456, 9.082284], [2.489229, 0.244782, 9.082284], [7.017278, 13.296409, 7.0], [5.317956, 0.244782, 7.0], [9.846006, 13.296409, 9.082284], [10.094436, 11.077735, 9.082284], [10.77343, 10.588171, 7.0], [12.923163, 11.077735, 7.0], [4.188552, 13.296409, 9.082284], [4.436982, 11.077735, 9.082284], [5.115976, 10.588171, 7.0], [7.265709, 11.077735, 7.0], [11.674947, 8.922259, 12.853284], [9.779372, 7.215797, 12.973753], [9.776225, 6.665394, 15.436734], [11.652287, 4.958932, 15.316266], [11.64914, 4.408529, 12.853284], [9.753566, 2.702067, 12.973753], [9.750419, 2.151663, 15.436734], [11.626481, 0.445201, 15.316266], [7.903311, 8.922259, 12.853284], [6.007736, 7.215797, 12.973753], [6.004589, 6.665394, 15.436734], [7.880651, 4.958932, 15.316266], [7.877505, 4.408529, 12.853284], [5.98193, 2.702067, 12.973753], [5.978783, 2.151663, 15.436734], [7.854845, 0.445201, 15.316266], [11.700753, 13.43599, 12.853284], [9.805178, 11.729528, 12.973753], [9.802031, 11.179124, 15.436734], [11.678093, 9.472662, 15.316266], [4.131675, 8.922259, 12.853284], [13.551008, 7.215797, 12.973753], [2.232953, 6.665394, 15.436734], [4.109015, 4.958932, 15.316266], [4.105869, 4.408529, 12.853284], [2.210294, 2.702067, 12.973753], [2.207147, 2.151663, 15.436734], [4.083209, 0.445201, 15.316266], [7.929117, 13.43599, 12.853284], [6.033542, 11.729528, 12.973753], [6.030395, 11.179124, 15.436734], [7.906457, 9.472662, 15.316266], [4.157481, 13.43599, 12.853284], [13.576814, 11.729528, 12.973753], [13.573667, 11.179124, 15.436734], [4.134822, 9.472662, 15.316266]]}, "relaxed": {"symbols": ["P", "P", "P", "P", "P", "P", "P", "P", "P", "P", "P", "P", "P", "P", "P", "P", "P", "P", "P", "P", "P", "P", "P", "P", "P", "P", "P", "P", "P", "P", "P", "P", "P", "P", "P", "P", "P", "P", "P", "P", "Ge", "Se", "Ge", "Se", "Ge", "Se", "Ge", "Se", "Ge", "Se", "Ge", "Se", "Ge", "Se", "Ge", "Se", "Ge", "Se", "Ge", "Se", "Ge", "Se", "Ge", "Se", "Ge", "Se", "Ge", "Se", "Ge", "Se", "Ge", "Se", "Ge", "Se", "Ge", "Se"], "cell": [[11.314908, 0.0, 0.0], [3.849054, 13.541191, 0.0], [0.0, 0.0, 22.062155]], "positions": [[13.593748, 10.578076, 9.100161], [2.541628, 8.38552, 9.098521], [3.21832, 7.867186, 7.018295], [5.364911, 8.378708, 7.020259], [7.946921, 10.586124, 9.120494], [8.18555, 8.383785, 9.114662], [8.873819, 7.868418, 7.03299], [11.01583, 8.382977, 7.033276], [11.71007, 7.861473, 9.113115], [11.958381, 5.66388, 9.111659], [12.62842, 5.158461, 7.021172], [3.458501, 5.671147, 7.013539], [6.034559, 7.87519, 9.105132], [6.282274, 5.67151, 9.125356], [6.97168, 5.159295, 7.047605], [9.117299, 5.673832, 7.042838], [9.806444, 5.158575, 9.119155], [10.06798, 2.961356, 9.08503], [10.72856, 2.453701, 7.0], [1.562009, 2.962456, 7.000895], [4.128073, 5.170172, 9.101381], [4.374116, 2.96764, 9.111754], [5.073897, 2.452281, 7.039982], [7.218951, 2.96265, 7.05097], [7.915613, 2.451984, 9.12919], [8.155262, 0.247063, 9.113114], [12.671899, 13.284231, 7.018858], [10.966282, 0.255278, 7.010075], [2.222489, 2.461704, 9.08833], [2.475388, 0.261233, 9.120531], [7.018743, 13.283467, 7.045514], [5.315087, 0.255019, 7.044583], [9.852338, 13.280991, 9.120728], [10.103943, 11.078595, 9.103783], [10.771868, 10.579288, 7.017465], [12.919277, 11.08996, 7.016403], [4.178336, 13.277039, 9.094784], [4.430389, 11.07989, 9.114956], [5.117777, 10.574208, 7.03395], [7.263348, 11.087281, 7.039604], [11.668629, 8.939926, 12.429884], [9.785567, 7.200415, 12.537988], [9.776614, 6.687671, 15.022278], [11.654194, 4.948307, 14.923864], [11.643106, 4.408484, 12.447442], [9.749726, 2.663475, 12.581501], [9.736716, 2.162541, 15.062155], [0.318632, 0.436847, 14.96688], [7.899882, 8.928321, 12.443579], [6.006322, 7.19233, 12.564662], [6.007697, 6.676667, 15.04765], [7.890206, 4.953737, 14.915718], [7.875027, 4.417664, 12.429947], [5.994678, 2.674253, 12.560948], [5.97184, 2.166442, 15.040373], [7.853319, 0.430687, 14.95182], [11.697556, 13.462816, 12.463176], [9.803103, 11.718032, 12.571585], [9.801409, 11.195712, 15.049088], [11.689686, 9.469119, 14.920245], [4.119476, 8.925889, 12.417553], [2.233434, 7.17683, 12.550616], [2.226077, 6.684311, 15.032705], [4.118084, 4.952332, 14.94691], [4.119442, 4.412049, 12.471047], [2.217965, 2.683056, 12.574541], [2.205647, 2.163351, 15.056918], [4.086153, 0.434152, 14.926185], [7.924649, 13.460308, 12.436869], [6.039588, 11.714417, 12.547458], [6.028515, 11.200844, 15.025339], [7.912173, 9.464483, 14.925775], [4.164126, 13.473053, 12.473733], [13.585176, 11.73772, 12.545336], [13.577842, 11.201465, 15.028196], [4.138479, 9.465919, 14.900387]]}}, "notes_on_the_results": {"warnings": ["One barrier is too near zero for this method to settle the type of alignment."]}, "run_times": ["r²SCAN+rVV10 relaxation of a free sheet in VASP, on 10×7 k-points (4 atoms): 327 s on 16 vCPUs (Intel Xeon).", "r²SCAN and HSE06 bands of a free sheet in VASP, on 14×10 k-points (4 atoms): 232 s on 16 vCPUs (AMD EPYC).", "r²SCAN bands of a free sheet with spin–orbit coupling in VASP, on 42×30 k-points (4 atoms): 852 s on 16 vCPUs (AMD EPYC).", "r²SCAN+rVV10 relaxation of a free sheet in VASP, on 8×8 k-points (4 atoms): 1,366 s on 16 vCPUs (AMD EPYC).", "r²SCAN and HSE06 bands of a free sheet in VASP, on 12×10 k-points (4 atoms): 320 s on 16 vCPUs (AMD EPYC).", "r²SCAN bands of a free sheet with spin–orbit coupling in VASP, on 36×30 k-points (4 atoms): 1,749 s on 16 vCPUs (AMD EPYC).", "r²SCAN+rVV10 search for the stack's spacing in VASP, on 2×2 k-points (76 atoms): 1,395 s on 60 vCPUs (Intel Xeon).", "r²SCAN+rVV10 relaxation of the stack in VASP, on 2×2 k-points (76 atoms): 1,090 s on 60 vCPUs (Intel Xeon).", "r²SCAN+rVV10 energy and dipole of the stack in VASP, on 2×2 k-points (76 atoms): 680 s on 60 vCPUs (AMD EPYC).", "r²SCAN+rVV10 energy and dipole of the stack's lower sheet in VASP, on 2×2 k-points (40 atoms): 258 s on 60 vCPUs (AMD EPYC).", "r²SCAN+rVV10 energy and dipole of the stack's upper sheet in VASP, on 2×2 k-points (36 atoms): 281 s on 60 vCPUs (Intel Xeon)."]}